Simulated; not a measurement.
{"formula": "Y2AgAuO4", "space_group": "P-6m2", "property": "electronic permittivity and Born charges", "method": {"name": "HSE06 perturbation theory, with the ions held, on the structure from r²SCAN", "program": "dft", "known_error": "In our tests of HSE06 on 19 crystals without moments, the electronic permittivity was typically 2% from the measured one, and at worst 35% too low."}, "notes": ["The indices and the reflectance, at normal incidence, hold well below the gap and above the vibrations, and the polarisability is by Clausius and Mossotti's relation. A single permittivity is a mean over directions, and the single index and the reflectance follow from the mean electronic permittivity. The principal indices are listed lowest first, and the birefringence is their spread.", "Tensors have x along a and y in the plane of a and b, and a Born tensor is that of the atom at its site's listed position, with a row for each direction of the field. An element's sites are numbered in the structure's order.", "The structure's stability wasn't tested in HSE06.", "The values leave out spin–orbit coupling.", "The remaining notes are on the crystal's structure and ground state.", "r²SCAN puts Cu's and Ag's filled d levels too high, so such a compound's gap is typically 0.8 to 1.5 eV too narrow, and can close.", "With spin–orbit coupling a gap in r²SCAN is usually too narrow, so it needn't be nearer the real one than the gap without."], "values": {"electronic_permittivity": 4.47, "refractive_index": 2.11, "principal_refractive_indices": [2.057, 2.142, 2.142], "birefringence": 0.085, "reflectance_below_the_gap": 0.128, "electronic_polarisability_Å3_per_formula_unit": 16.9, "electronic_permittivity_tensor": [[4.59, 0, 0], [0, 4.59, 0], [0, 0, 4.23]], "born_charges_e": [{"site": "Ag", "mean": 0.79, "tensor": [[0.29, 0, 0], [0, 0.29, 0], [0, 0, 1.78]]}, {"site": "Y", "mean": 3.92, "tensor": [[4.17, 0, 0], [0, 4.17, 0], [0, 0, 3.44]]}, {"site": "Au", "mean": 0.43, "tensor": [[-0.24, 0, 0], [0, -0.24, 0], [0, 0, 1.77]]}, {"site": "O1", "mean": -2.32, "tensor": [[-2.2, 0, 0], [0, -2.2, 0], [0, 0, -2.57]]}, {"site": "O2", "mean": -2.21, "tensor": [[-1.99, 0, 0], [0, -1.99, 0], [0, 0, -2.64]]}]}, "structure": {"cell": {"a": 3.529, "c": 12.233}, "sites": [["Ag", "1a", 0, 0, 0], ["Y", "2h", "1/3", "2/3", 0.2528], ["Au", "1f", "2/3", "1/3", 0.5], ["O", "2g", 0, 0, 0.1682], ["O", "2i", "2/3", "1/3", 0.3348]], "relaxed_in": "r²SCAN", "starting_structure": "a calculated one from the Open Quantum Materials Database"}, "ground_state": {"method": "r²SCAN", "program": "dft", "energy_above_hull_meV_per_atom": 51, "magnetic_order": "none"}, "run_times": {"this_property": ["HSE06 single point (8 atoms, 32 k-points): 12 s on 16 vCPUs (Intel Xeon).", "HSE06 DFPT permittivity and Born charges with their ground state (8 atoms, 32 k-points, further k-points of its own for the field's response): 54 s on 16 vCPUs (Intel Xeon).", "Together these used 18 vCPU-minutes."]}}